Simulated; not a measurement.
{"formula": "Mg3Cr2Al18", "space_group": "Fd-3m", "property": "vacancy", "of": {"defect": "Mg vacancy", "site": ["Mg", "8a", 0.125, 0.125, 0.125], "charge": 0}, "method": {"name": "r²SCAN supercell, relaxed in a fixed cell", "program": "dft", "known_error": "In 25 pure metals the vacancy's energy was 0.3 eV from the measured one on average and up to 1.1 eV off; no alloy or metallic compound was checked, and of magnetic compounds only two oxides, whose O vacancies were 0.3 and 0.9 eV too high."}, "notes": ["It is in a ferromagnetic supercell of 92 atoms that repeats every 10.2 Å.", "In the compound the chemical potential of Mg is at most its element's, and wherever it is lower, the vacancy costs less by as much.", "An element's sites are numbered in the order in which the structure lists them.", "The remaining notes are on the crystal's structure and ground state.", "r²SCAN can give a metal moments that are too large, or that the real one lacks, and can choose the wrong order."], "values": {"formation_energy_with_its_atom_put_in_its_element_eV": 0.32, "the_same_with_no_atom_moved_eV": 0.36, "element_as": "hcp Mg (space group P6_3/mmc)", "change_of_net_moment_muB": -0.8}, "structure": {"origin_choice": 2, "cell": {"a": 14.408}, "sites": [["Mg", "8a", 0.125, 0.125, 0.125], ["Mg", "16c", 0, 0, 0], ["Cr", "16d", 0.5, 0.5, 0.5], ["Al", "48f", 0.4879, 0.125, 0.125], ["Al", "96g", 0.058, 0.058, 0.3263]], "relaxed_in": "r²SCAN", "starting_structure": "a calculated one from the Materials Project"}, "ground_state": {"method": "r²SCAN", "program": "dft", "energy_above_hull_meV_per_atom": 0, "magnetic_order": "ferromagnetic"}, "notes_on_the_results": {"notes": ["Of the sites that DFT relaxed, the cheapest is Mg1.", "Relaxing moves the nearest atoms: 4 Mg by 0.08 Å inwards; 12 Al by under 0.01 Å.", "A learned potential (PET-OMat) gave DFT its first guesses, and found no other low minimum by pushing the atoms around this vacancy. Also relaxed: Mg2, 0.77 eV higher (its largest move is Mg's 0.30 Å). That comparison is only on the relaxation's coarser k-points."]}, "run_times": {"this_property": ["The learned potential PET-OMat, relaxations of a supercell with a vacancy (91 atoms, 2 defect positions): 52 s on 16 vCPUs (AMD EPYC).", "r²SCAN relaxation in a fixed cell, 3 runs (18 k-points, spin-polarised): from 59 s (91 atoms, 3 steps) to 68 s (91 atoms, 4 steps) on 16 vCPUs (AMD EPYC), summing to 3.2 min.", "r²SCAN single point, 5 runs (spin-polarised): from 17 s (46 atoms, 36 k-points) to 3.2 min (91 atoms, 96 k-points) on 16 vCPUs (AMD EPYC), summing to 5.6 min.", "Together these used 2.6 vCPU-hours.", "Its runs, timed or not, include those on the perfect crystal, but not any shared ones behind its element's energy."]}}